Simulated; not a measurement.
{"formula": "YSF", "space_group": "P4/nmm", "property": "lattice thermal conductivity", "of": {"temperature_K": 300}, "method": {"name": "the phonons' Boltzmann equation with three-phonon, four-phonon and isotope scattering, and wave-like tunnelling between branches, on forces from r²SCAN", "program": "The DFT code, phono3py 4.13 and FourPhonon 1.3, with our own scripts for the force constants", "known_error": "In our test of r²SCAN near 300 K on 44 crystals that are bonded in three dimensions, it lay typically 13% above single crystals' measured values and 50% above polycrystals', and one in ten was off by a factor of 2."}, "notes": ["The crystal is taken as perfectly ordered, and any mixing of its elements on one kind of site, as in a solid solution, would usually lower the conductivity, and greatly if their masses differ widely.", "The conductivity is a mean over directions, for the perfect lattice as it is at 0 K, whether or not that survives to this temperature.", "The force constants were fitted to the forces in 108 randomly displaced supercells, with Born charges found by perturbation theory with r²SCAN.", "The strongest bonds set the cubic forces' share, which says little of a loosely held atom.", "The carriers' medians are weighted by the heat that each mode carries, and that of the free path needn't be the product of the other two. These medians follow whichever modes still carry the heat, so more scattering can raise them.", "Branches are counted from the lowest at each wavevector.", "The phonons' mesh has 2,025 wavevectors, and a listed mode's share of the heat is that of all its equivalent wavevectors together. The modes nearest Γ also stand for the longer waves that the mesh misses, so their shares, and those of the lowest frequencies, depend on the mesh.", "Tunnelling between branches is in the conductivity, and is left out of the shares of the heat and of the medians.", "The grains' walls are taken to scatter every phonon. The values by axis within one grain have the bulk crystal's tunnelling.", "Wavevectors q are in the reciprocal axes of the conventional cell.", "The remaining notes are on the crystal's structure and ground state.", "The gap in r²SCAN is typically 20 to 30% too narrow, by our tests."], "caution": "The crystal's structure or ground state is in some doubt; see the notes after the results.", "structure": {"origin_choice": 2, "cell": {"a": 3.777, "c": 6.822}, "sites": [["Y", "2c", 0.25, 0.25, 0.227], ["S", "2c", 0.25, 0.25, 0.6457], ["F", "2a", 0.75, 0.25, 0]], "relaxed_in": "r²SCAN", "starting_structure": "a calculated one from the Materials Project"}, "values": {"conductivity_W_per_m_K": 5.4, "conductivity_by_axis_W_per_m_K": {"a": 5.9, "b": 5.9, "c": 4.5}, "isotopically_pure_conductivity_W_per_m_K": 5.5, "conductivity_in_100_nm_grains_W_per_m_K": 4.2, "conductivity_by_axis_within_one_100_nm_grain_W_per_m_K": {"a": 4.6, "b": 4.6, "c": 3.5}, "frequency_below_which_heat_is_carried_in_100_nm_grains_cm-1": {"50%": 110, "90%": 253}, "percent_of_heat_by_the_lowest_three_branches_in_100_nm_grains": 59, "lattice_thermal_diffusivity_mm2_per_s": 2.4, "isochoric_heat_capacity_MJ_per_m3_K": 2.29, "heat_carriers": {"median_free_path_nm": 12, "median_speed_km_per_s": 3.3, "median_lifetime_ps": 3.6, "percent_of_heat_capacity_that_carries_half_the_heat": 2.2}, "frequency_below_which_heat_is_carried_cm-1": {"50%": 90, "90%": 235}, "percent_of_heat_by_frequency_cm-1": {"0 to 50": 23, "50 to 100": 31, "100 to 150": 22, "150 to 200": 7, "200 to 250": 8, "250 to 300": 5, "over 300": 3}, "percent_of_heat_by_branch": {"1": 19, "2": 21, "3": 27, "4": 8, "5": 6, "6": 2, "7 to 18": 17}, "modes_that_carry_the_most_heat": [{"branch": 3, "at": "q = (1/15, 0, 0)", "equivalent_wavevectors": 4, "frequency_cm-1": 37, "speed_km_per_s": 6.2, "lifetime_ps": 40, "percent_of_heat": 4.9}, {"branch": 3, "at": "q = (1/15, 0, 1/9)", "equivalent_wavevectors": 8, "frequency_cm-1": 50, "speed_km_per_s": 6.2, "lifetime_ps": 14, "percent_of_heat": 2.6}, {"branch": 3, "at": "q = (0, 0, 1/9)", "equivalent_wavevectors": 2, "frequency_cm-1": 33, "speed_km_per_s": 6.0, "lifetime_ps": 45, "percent_of_heat": 2.3}, {"branch": 1, "at": "q = (1/15, 0, 1/9)", "equivalent_wavevectors": 8, "frequency_cm-1": 26, "speed_km_per_s": 3.3, "lifetime_ps": 40, "percent_of_heat": 2.2}, {"branch": 3, "at": "q = (1/15, 1/15, 0)", "equivalent_wavevectors": 4, "frequency_cm-1": 55, "speed_km_per_s": 6.4, "lifetime_ps": 20, "percent_of_heat": 2.1}, {"branch": 2, "at": "q = (1/15, 0, 0)", "equivalent_wavevectors": 4, "frequency_cm-1": 24, "speed_km_per_s": 4.0, "lifetime_ps": 42, "percent_of_heat": 2.1}, {"branch": 3, "at": "q = (1/15, 1/15, 1/9)", "equivalent_wavevectors": 8, "frequency_cm-1": 64, "speed_km_per_s": 6.2, "lifetime_ps": 8.7, "percent_of_heat": 1.6}, {"branch": 2, "at": "q = (1/15, 0, 1/9)", "equivalent_wavevectors": 8, "frequency_cm-1": 30, "speed_km_per_s": 3.8, "lifetime_ps": 19, "percent_of_heat": 1.4}], "heat_capacity_weighted_anharmonic_linewidth_percent_of_frequency": 2.0, "cubic_forces_at_classical_thermal_displacements_percent_of_harmonic": 14, "four_phonon_percent_of_heat_carrying_phonons_scattering": 6, "tunnelling_percent_of_conductivity": 5}, "ground_state": {"method": "r²SCAN", "program": "dft", "energy_above_hull_meV_per_atom": 0, "magnetic_order": "none"}, "notes_on_the_results": {"notes": ["The conductivity would be 7% higher without four-phonon scattering, and 1% lower in the relaxation-time approximation.", "Our own correction for the longest sound waves, which phono3py's mesh samples poorly, gives 9% of the conductivity.", "Tunnelling isn't calculated again for the mean values without four-phonon scattering, with one isotope of each element and in grains, but is held at 0.25 W/(m K).", "By the fitted force constants, the lowest optical mode at Γ is 113 cm⁻¹, moving the atoms mostly perpendicular to c, with 91% of its kinetic energy on Y; and the lowest mode of the waves that double the cell, at Z, is 78 cm⁻¹, moving the atoms mostly perpendicular to c, with 77% of its kinetic energy on Y and 15% on F.", "A separate calculation of its harmonic spectrum, by frozen waves, found no imaginary mode at its own wavevectors.", "The remaining notes are on the crystal's structure and ground state.", "Only estimates put some other structures of this formula higher, so one may still be lower. They rest partly on a stored DFT result in the DFT code's r²SCAN, and partly on a structure that a learned potential relaxed, and DFT didn't."]}, "run_times": {"this_property": ["Drawing of randomly displaced supercells: 1 s on 4 vCPUs (AMD EPYC).", "r²SCAN single point, 104 runs: from 7 s (18 atoms, 18 k-points) to 21 s (30 atoms, 18 k-points) on 4 vCPUs (AMD EPYC), summing to 21 min.", "r²SCAN single point, 8 runs: from 5 s (18 atoms, 60 k-points) to 11 s (30 atoms, 3×3×3 k-mesh) on 16 vCPUs (AMD EPYC), summing to 65 s.", "r²SCAN DFPT permittivity and Born charges with their ground state (6 atoms, 150 k-points, further k-points of its own for the field's response): 16 s on 4 vCPUs (AMD EPYC).", "phono3py and FourPhonon, phonon Boltzmann transport with three-phonon scattering and randomly sampled four-phonon processes, after a fit of force constants to given forces (6 atoms, 2,025 three-phonon q-points): 3.6 min on 16 vCPUs (AMD EPYC).", "Together these used 2.7 vCPU-hours."]}}